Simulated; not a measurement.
{"formula": "Sr3MnN4", "space_group": "P1", "property": "surface energy and work function", "of": {"face": "(0 0 1)", "terminations": ["Sr, with Sr at 0.85 Å and Sr at 0.94 Å beneath it as cut", "SrN, with N at 0.19 Å beneath it as cut"]}, "method": {"name": "r²SCAN on a slab", "program": "dft", "known_error": "In our r²SCAN tests on four faces of Fe and Ni, work functions were 0.25 to 1.0 eV too low, and Fe's mean surface energy matched measurement; other magnets' are untested."}, "notes": ["The slab was started in the crystal's magnetic order, and no other was tried at the face.", "The surface stress is rough: in our test on one face of a metal, it went from 0.8 to 1.9 N/m with the mesh and the thickness.", "The moments are sizes, for each element's outermost atoms, however deep those lie. Each is within a sphere whose radius is about 0.4 of its atom's shortest bond, so a change in that bond at the face changes the value by that alone.", "The cut breaks 19.0 Sr–N (2.49 to 3.08 Å) bonds per nm², for the two new faces together.", "The slab's two sides differ, so its energy and stress are their means, and any pair of numbers is in the order of the terminations.", "The slab is bare and stoichiometric. A learned potential (PET-OMat) chose its cut and starting positions, from which r²SCAN relaxed it, with its middle held. A reconstruction may have been missed, and no other thickness was tried.", "The remaining notes are on the crystal's structure and ground state.", "r²SCAN can give a metal moments that are too large, or that the real one lacks, and can choose the wrong order."], "caution": "The crystal's structure or ground state is in some doubt; see the notes after the results.", "values": {"mean_surface_energy_J_per_m2": 0.85, "work_function_eV": [2.78, 1.96], "mean_tensile_surface_stress_averaged_over_directions_N_per_m": 0.4, "outer_atoms_move_out_from_slab_middle_A": [{"Sr": -0.07}, {"Sr": -0.17, "N": 0.1}], "moment_within_spheres_of_topmost_atoms_μB": [{"Mn": 0.85}, {"Mn": 0.32}], "their_moment_within_spheres_in_the_crystal_μB": [{"Mn": 0.64}, {"Mn": 1.03}]}, "structure": {"cell": {"a": 6.417, "b": 9.005, "c": 9.313, "alpha": 83.87, "beta": 80.85, "gamma": 88.02}, "sites": [["Sr", "1a", 0, 0, 0], ["Sr", "1a", 0.0079, 0.5265, 0.4703], ["Sr", "1a", 0.0705, 0.8985, 0.4165], ["Sr", "1a", 0.2266, 0.4798, 0.8479], ["Sr", "1a", 0.2604, 0.2518, 0.2458], ["Sr", "1a", 0.3564, 0.9056, 0.7235], ["Sr", "1a", 0.4639, 0.7052, 0.127], ["Sr", "1a", 0.5267, 0.2759, 0.5949], ["Sr", "1a", 0.6126, 0.9796, 0.3387], ["Sr", "1a", 0.7411, 0.3376, 0.8705], ["Sr", "1a", 0.7667, 0.3693, 0.2361], ["Sr", "1a", 0.8331, 0.7416, 0.7709], ["Mn", "1a", 0.0573, 0.1656, 0.5848], ["Mn", "1a", 0.4894, 0.0596, 0.0227], ["Mn", "1a", 0.5033, 0.6283, 0.5507], ["Mn", "1a", 0.9827, 0.6533, 0.0897], ["N", "1a", 0.0757, 0.3229, 0.6677], ["N", "1a", 0.1247, 0.5165, 0.1843], ["N", "1a", 0.1483, 0.7423, 0.9463], ["N", "1a", 0.2353, 0.6908, 0.5924], ["N", "1a", 0.3126, 0.1074, 0.4931], ["N", "1a", 0.3179, 0.9773, 0.1759], ["N", "1a", 0.361, 0.192, 0.9203], ["N", "1a", 0.5287, 0.5154, 0.4095], ["N", "1a", 0.58, 0.5184, 0.7035], ["N", "1a", 0.6027, 0.9222, 0.9285], ["N", "1a", 0.6729, 0.1575, 0.1023], ["N", "1a", 0.6773, 0.7751, 0.5307], ["N", "1a", 0.8033, 0.5568, 0.0105], ["N", "1a", 0.8655, 0.7803, 0.1954], ["N", "1a", 0.9076, 0.2005, 0.4338], ["N", "1a", 0.9765, 0.016, 0.6976]], "relaxed_in": "r²SCAN", "starting_structure": "a guess, made by putting other elements into a known structure and scaling its cell", "slab": {"atoms": 128, "thickness_A": 18.3, "surface_cell": {"a": 9.01, "b": 12.83, "gamma": 88.0}}}, "ground_state": {"method": "r²SCAN", "program": "dft", "energy_above_hull_meV_per_atom": 84, "magnetic_order": "ferromagnetic", "kind_of_order_is_decided_in_this_method": false}, "notes_on_the_results": {"notes": ["Another cut of this face gives 0.87 J/m², as the mean of its two sides.", "The remaining notes are on the crystal's structure and ground state.", "The crystal's relaxation began in space group Pmn2_1 with 16 atoms in the primitive cell, and didn't keep that symmetry.", "The magnetic order is undecided, since an order that lay near or below parallel spins in rougher runs has no final run on this structure.", "Without a U, r²SCAN may turn an insulating nitride with moments into a metal: in our tests HSE06 opened a gap of over 0.3 eV in 12 of 40 such metals."]}, "run_times": {"this_property": ["The learned potential PET-OMat, first guess at the structure, which DFT may not use (64 atoms): 33 s on 4 vCPUs (AMD EPYC).", "The learned potential PET-OMat, screening and relaxations of candidate slabs, 6 runs: from 9 s (at most 96 atoms) to 12 min (at most 172 atoms, 8 faces) on 16 vCPUs, summing to 23 min.", "r²SCAN relaxation in a fixed cell, 2 runs (128 atoms, 8 k-points, spin-polarised, cell with vacuum): 15 min (12 steps) and 18 min (7 steps) on 16 vCPUs.", "r²SCAN relaxation in a fixed cell, 3 runs (128 atoms, 12 k-points, spin-polarised, cell with vacuum): from 16 min (6 steps) to 27 min (12 steps) on 32 vCPUs (Intel Xeon), summing to 61 min.", "r²SCAN single point, 3 runs (spin-polarised): from 6.1 min to 15 min (both of those: 128 atoms, 18 k-points, cell with vacuum) on 16 vCPUs, summing to 28 min.", "r²SCAN single point, 5 runs (spin-polarised): from 10 min (64 atoms, 240 k-points) to 32 min (128 atoms, 30 k-points, cell with vacuum) on 32 vCPUs (Intel Xeon), summing to 96 min.", "Together these used 106 vCPU-hours.", "These runs were for 5 cuts of its faces together."]}}